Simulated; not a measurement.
{"formula": "La4Pd3Te8", "space_group": "P-4m2", "property": "electric field gradients and quadrupole couplings", "method": {"name": "r²SCAN+rVV10", "program": "our DFT code", "known_error": "In our tests on 74 crystals, 83 quadrupole couplings of various elements lay typically 10% from the measured ones, and within 25% four times in five, though small ones can be far off."}, "notes": ["The gradients are for atoms at rest. Vzz is the tensor's principal value of largest size. A coupling is the size of eQVzz/h, for the isotope's tabulated quadrupole moment Q (Stone, IAEA, INDC(NDS)-0833, 2021). A site's number counts its element's sites in the structure's order.", "Spin–orbit coupling is left out, which can move the gradients at and beside Te. In our tests it moved some heavy elements' by next to nothing, and Bi's in Bi₂Se₃ by over half."], "caution": "Some of these results are doubtful; see the notes after them.", "structure": {"cell": {"a": 4.565, "c": 19.488}, "sites": [["La", "2g", 0, 0.5, 0.1245], ["La", "2g", 0, 0.5, 0.6165], ["Pd", "1a", 0, 0, 0], ["Pd", "1b", 0.5, 0.5, 0], ["Pd", "1c", 0.5, 0.5, 0.5], ["Te", "2e", 0, 0, 0.2539], ["Te", "2f", 0.5, 0.5, 0.254], ["Te", "2g", 0, 0.5, 0.4259], ["Te", "2g", 0, 0.5, 0.9184]], "relaxed_in": "r²SCAN+rVV10", "starting_structure": "a calculated one from the Alexandria database"}, "values": {"sites": {"La1": {"Vzz_1e21_V_per_m2": -1.81, "asymmetry": 0.12, "Vzz_axis": "along c", "isotope": "139La", "quadrupole_coupling_size_MHz": 9.02, "highest_NQR_line_MHz": 1.93}, "La2": {"Vzz_1e21_V_per_m2": 2.18, "asymmetry": 0.73, "Vzz_axis": "at right angles to c", "isotope": "139La", "quadrupole_coupling_size_MHz": 10.8, "highest_NQR_line_MHz": 2.19}, "Pd1": {"Vzz_1e21_V_per_m2": 2.49, "asymmetry": 0.0, "isotope": "105Pd", "quadrupole_coupling_size_MHz": 39.8, "highest_NQR_line_MHz": 11.9}, "Pd2": {"Vzz_1e21_V_per_m2": 2.5, "asymmetry": 0.0, "isotope": "105Pd", "quadrupole_coupling_size_MHz": 39.9, "highest_NQR_line_MHz": 12.0}, "Pd3": {"Vzz_1e21_V_per_m2": 3.44, "asymmetry": 0.0, "isotope": "105Pd", "quadrupole_coupling_size_MHz": 55.0, "highest_NQR_line_MHz": 16.5}, "Te1": {"Vzz_1e21_V_per_m2": -33.0, "asymmetry": 0.01}, "Te2": {"Vzz_1e21_V_per_m2": -32.3, "asymmetry": 0.01}, "Te3": {"Vzz_1e21_V_per_m2": 14.3, "asymmetry": 0.52}, "Te4": {"Vzz_1e21_V_per_m2": 1.18, "asymmetry": 0.06}}}, "ground_state": {"method": "r²SCAN+rVV10", "program": "our DFT code", "energy_above_hull_meV_per_atom": 63, "magnetic_order": "none"}, "notes_on_the_results": {"notes": ["The gradient at Pd1, Pd2 and Pd3 is what is left of large parts that cancel. In our repeats of gradients over 0.3 × 10²¹ V/m² that passed our other checks, our DFT code's and VASP's sizes differed by over a quarter at 3 of 36 sites of Pd and 12 of 55 of Pt.", "At Pd1, Pd2, Pd3, Te1, Te2, Te3 and Te4, a coarser mesh of k-points may change the gradient by up to a quarter, or by 0.04 × 10²¹ V/m² where it is small."]}, "run_times": {"this_property": ["Our DFT code, r²SCAN+rVV10 single point with electric field gradients, 2 runs (15 atoms): 19 s (256 k-points) and 55 s (484 k-points) on 16 vCPUs."]}}